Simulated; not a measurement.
{"formula": "K3MnO3", "space_group": "P2_1/c", "property": "band gap", "method": {"name": "HSE06, without phonons or spin–orbit coupling", "program": "dft", "known_error": "In our tests on 44 magnetic insulators of 3d metals, HSE06 missed the measured gap, mostly an edge of absorption, by 0.7 eV on average, and was usually too wide."}, "notes": ["Excitations within a partly filled d shell can absorb light far below this gap.", "Coordinates of k are in the reciprocal axes of the conventional cell.", "The remaining notes are on the crystal's structure and ground state.", "r²SCAN+U can choose the wrong magnetic order, or give one to a crystal that really has none."], "values": {"band_gap_eV": 3.16, "gap_type": "indirect, but nearly direct", "valence_top_at": "zone-boundary point k = (0.5, 0, −0.5)", "conduction_bottom_at": "Γ", "least_direct_gap_eV": 3.18, "least_direct_gap_at": "Γ", "sizes_of_the_largest_moments_within_atomic_spheres_μB": {"Mn": 3.11}}, "structure": {"cell": {"a": 6.605, "b": 11.461, "c": 6.721, "beta": 96.14}, "sites": [["K", "4e", 0.0218, 0.2245, 0.0789], ["K", "4e", 0.3481, 0.5117, 0.6424], ["K", "4e", 0.4726, 0.2108, 0.4958], ["Mn", "4e", 0.1577, 0.5039, 0.1593], ["O", "4e", 0.1096, 0.0748, 0.4021], ["O", "4e", 0.275, 0.1195, 0.8076], ["O", "4e", 0.3012, 0.6281, 0.2829]], "relaxed_in": "r²SCAN+U (U = 1.7 eV on Mn)", "starting_structure": "a measured one from the Crystallography Open Database"}, "ground_state": {"method": "r²SCAN+U", "program": "dft", "energy_above_hull_meV_per_atom": 0, "band_gap_eV": 2.15, "magnetic_order": "antiferromagnetic"}, "run_times": {"this_property": ["HSE06 single point with band energies (28 atoms, 18 k-points, bands at 7 k-points, spin-polarised): 4.0 min on 32 vCPUs (Intel Xeon)."]}}